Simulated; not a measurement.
{"material": "amorphous Si₇₂Y₁₈Al₁₀ oxide", "nominal_atomic_percent": {"Al": 3.5, "O": 65.03, "Si": 25.17, "Y": 6.29}, "how_its_cells_were_made": "The learned potential PET-MAD-S 1.6 cooled 6 melts of about 101 atoms (starting temperature 4000 to 4300 K) at 88 to 95 K/ps, with its pressure corrected to DFT's, to 45% of their starting temperature, and then to 300 K in a few ps. VASP, in r²SCAN+rVV10 without spin, then relaxed each glass's atoms and volume at 0 K. Springs kept the hot anions from pairing. So fast a quench leaves more disorder than a real glass has, and the composition may really crystallise or unmix.", "cells": 6, "density": {"method": "The volume that VASP's r²SCAN+rVV10 gave after the learned potential's quench.", "known_error": "It was 4% from the measured density (root mean square) in 45 oxide glasses and dense films.", "g_per_cm3": 2.85}, "thermal_conductivity": {"method": "Calculated by the harmonic theory of Allen and Feldman, in r²SCAN+rVV10 without spin, by our plane-wave PAW DFT code. That relaxed each cell's atoms again at its volume, to 0.003 eV/Å, and found its force constants by perturbation theory, at 500 eV and Γ. They were interpolated to 4×4×4 wavevectors, with the long-ranged forces of the Born charges. A mode's diffusivity sums its couplings to the others by the heat flux, and we gave that sum's delta function a Gaussian's standard deviation of 1.4 meV, which is four spacings of the lower half of the modes. The modes have Bose–Einstein statistics, and the structure is frozen at every temperature. Anharmonicity, the long free paths of sound waves, any electrons' heat and a film's interfaces are left out.", "known_error": "It usually reads low, and it failed its check on films. For about 55 bulk oxide glasses at room temperature, it gave a median 0.8 of the measured value, and 0.65 to 1.1 for eight in ten. About a quarter of those were measured as diffusivities, which we multiplied by our own heat capacities. For 19 oxide and nitride films the median was 0.8 too, but that range was 0.5 to 1.6, and it predicted the changes between one laboratory's films no better than assuming none. In–Zn and In–Ga–Zn oxides read 0.45 to 0.75, and no oxide of Hf or Zr could be checked. Other temperatures are nearly unchecked, and the cold values can be much lower still, as Si₃N₄'s was at 100 K.", "numerical_tests": "In tests on three to fourteen oxide cells each, other k-points, a higher cutoff or HSE06 moved the value at 300 K by under 2%. Twice the atoms moved Al₂O₃'s by 2%, and SiO₂'s by −1 ± 8%. VASP's force constants, with our own sum, agreed within 3% in two cells.", "cautions": ["Some of these results are doubtful; see the notes after them."], "at_300_k_w_per_m_k": 0.797, "its_standard_error_over_the_cells": 0.01, "by_cell_at_300_k_w_per_m_k": {"1": 0.806, "2": 0.791, "3": 0.79, "4": 0.842, "5": 0.819, "6": 0.735}, "thermal_diffusivity_at_300_k_mm2_per_s": 0.43, "by_temperature_w_per_m_k": {"100 K": 0.408, "150 K": 0.558, "200 K": 0.663, "250 K": 0.739, "300 K": 0.797, "400 K": 0.878, "500 K": 0.929, "600 K": 0.963}, "notes_on_the_results": {"cautions": ["In cell 5, some interpolated modes away from Γ are imaginary, and are left out.", "Cell 3: It had an imaginary mode of 8.4 cm⁻¹ at Γ, and was pushed along that and relaxed again."]}}, "minimum_thermal_conductivity": {"method": "Cahill and Pohl's formula, for comparison, with the speeds of sound from Voigt's averages of VASP's r²SCAN+rVV10 elastic constants. For those a learned potential proposed how the ions follow a strain.", "known_error": "For about 75 oxides and nitrides, the value at 300 K was a median 1.0 times the measured one, and 0.7 to 1.6 for eight in ten. Such cells' Young's moduli average about a fifth under the measured ones, so the speeds are probably a tenth low.", "longitudinal_and_transverse_speeds_km_per_s": [5.59, 3.26], "at_300_k_w_per_m_k": 1.0, "at_high_temperature_w_per_m_k": 1.2}, "thermodynamics": {"method": "Our harmonic sums over the same r²SCAN+rVV10 modes of our DFT code, at constant volume.", "known_error": "They weren't checked against measurements. They leave out anharmonicity, expansion, the glass transition and the configurational entropy.", "heat_capacity_j_per_g_k": {"100 K": 0.244, "150 K": 0.376, "200 K": 0.486, "250 K": 0.576, "300 K": 0.651, "400 K": 0.762, "500 K": 0.836, "600 K": 0.886}, "vibrational_entropy_at_300_k_j_per_k_and_mole_of_atoms": 15.3, "zero_point_energy_mev_per_atom": 96.3}, "vibrations": {"method": "Our sums over the same harmonic r²SCAN+rVV10 modes and Allen–Feldman diffusivities of our DFT code, with the cells pooled. A participation ratio is 1 where all atoms share a mode's energy equally.", "known_error": "They weren't checked against measurements. In four cells of various glasses, VASP's wavenumbers agreed within about 5 cm⁻¹ (root mean square). So small a cell describes the lowest band poorly, and overstates a localised mode's participation ratio.", "columns": ["per cent of the modes", "their mean diffusivity in mm²/s", "per cent of the conductivity at 300 K", "their mean participation ratio at Γ", "per cent of the infrared intensity at Γ, by the Born charges of every cell"], "by_wavenumber_per_cm": {"0 to 100": [6.6, 0.806, 19.4, 0.34, 0.4], "100 to 200": [13.5, 0.599, 28.8, 0.4, 1.5], "200 to 300": [12.9, 0.446, 19.0, 0.44, 2.6], "300 to 400": [12.7, 0.344, 12.9, 0.45, 5.8], "400 to 500": [11.9, 0.308, 9.4, 0.43, 10.8], "500 to 600": [7.0, 0.229, 3.5, 0.33, 4.7], "600 to 700": [5.2, 0.236, 2.1, 0.31, 3.9], "700 to 800": [6.1, 0.229, 2.0, 0.26, 6.1], "800 to 900": [4.3, 0.112, 0.6, 0.15, 6.5], "900 to 1000": [5.4, 0.121, 0.5, 0.12, 18.8], "1000 to 1100": [8.2, 0.209, 1.1, 0.19, 25.0], "1100 to 1200": [5.2, 0.279, 0.7, 0.15, 12.1], "1200 to 1300": [1.0, 0.237, 0.1, 0.06, 1.8]}}, "dielectric_response": {"method": "Perturbation theory in r²SCAN+rVV10 by our DFT code, on a shifted 2×2×2 mesh, with the ions' part from the harmonic modes at Γ. One soft mode can dominate that part in a cell, so these are medians over every cell.", "known_error": "These weren't themselves checked against measurements. In 356 oxide cells both constants were a median 2% above those of a method in VASP, whose static constant erred by about 25% against measured oxides. That one was 1.6 to 1.8 times too high for five of nine films with much La or Zr, and only 0.4 to 0.6 of the four highest measured constants, those of Nb₂O₅, SrTa₂O₆, LaLuO₃ and a bismuth borate.", "electronic_dielectric_constant": 2.51, "static_dielectric_constant": 6.19, "mean_born_charges_e": {"Al": 2.72, "O": -1.74, "Si": 3.23, "Y": 3.47}}, "run_times": ["r²SCAN+rVV10 relaxation, perturbation theory with a field and Allen–Feldman sums in our DFT code, 6 runs (100 to 103 atoms): 412 to 790 s each on 16 vCPUs (AMD EPYC)."]}